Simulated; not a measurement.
{"formula": "TiNb5Ir2", "space_group": "P-4m2", "property": "surface energy and work function", "of": {"face": "(1 1 0)", "termination": "half a plane of TiNb, with 2 Nb at 0.91 Å beneath it as cut"}, "method": {"name": "r²SCAN on a slab", "program": "dft", "known_error": "In our r²SCAN tests, work functions were 0.2 eV too low on average and up to 0.7 (37 faces of 16 crystals), and five elements' mean surface energies within 21% of measurement; compounds' are untested."}, "notes": ["The surface stress is rough: in our test on one face of a metal, it went from 0.8 to 1.9 N/m with the mesh and the thickness.", "The cut leaves half of one plane on each side, and a face that ends in a whole plane can have very different values.", "The cut breaks 27.0 Nb–Nb (2.57 to 3.16 Å), 16.2 Nb–Ir (2.86 to 2.87 Å), 10.8 Ti–Nb (3.13 Å) and 5.4 Ti–Ir (2.87 Å) bonds per nm², for the two new faces together.", "The slab is bare and stoichiometric. A learned potential (PET-OMat) chose its cut and starting positions, from which r²SCAN relaxed it. A reconstruction may have been missed, and no other thickness was tried.", "The values leave out spin–orbit coupling."], "structure": {"cell": {"a": 5.129, "c": 5.108}, "sites": [["Ti", "1a", 0, 0, 0], ["Nb", "1d", 0, 0, 0.5], ["Nb", "4k", 0.2494, 0.5, 0.2464], ["Ir", "2g", 0, 0.5, 0.7494]], "relaxed_in": "r²SCAN", "starting_structure": "a calculated one from the Open Quantum Materials Database", "slab": {"atoms": 48, "thickness_A": 10.9, "surface_cell": {"a": 5.11, "b": 14.51, "gamma": 90.0}}}, "values": {"surface_energy_J_per_m2": 2.84, "work_function_eV": 3.88, "tensile_surface_stress_averaged_over_directions_N_per_m": 2.3, "outer_atoms_move_out_from_slab_middle_A": {"Ti": -0.25, "Nb": -0.31}}, "ground_state": {"method": "r²SCAN", "program": "dft", "energy_above_hull_meV_per_atom": 0, "magnetic_order": "none"}, "notes_on_the_results": {"notes": ["Another cut of this face gives 2.88 J/m², as the mean of its two sides."]}, "run_times": {"this_property": ["The learned potential PET-OMat, first guess at the structure, which DFT may not use (8 atoms): 11 s on 4 vCPUs (AMD EPYC).", "The learned potential PET-OMat, screening and relaxations of candidate slabs, 3 runs (at most 112 atoms): from 40 s (1 face) to 2.3 min (12 faces) on 16 vCPUs, summing to 3.7 min.", "r²SCAN relaxation in a fixed cell, 6 runs (cell with vacuum): from 43 s (48 atoms, 25 k-points, 6 steps) to 4.6 min (48 atoms, 24 k-points, 7 steps) on 16 vCPUs, summing to 12 min.", "r²SCAN single point, 8 runs: from 35 s (16 atoms, 832 k-points) to 2.6 min (24 atoms, 88 k-points, cell with vacuum) on 16 vCPUs, summing to 12 min.", "r²SCAN single point, 3 runs (8 atoms): from 37 s (1,573 k-points) to 60 s (1,584 k-points) on 4 vCPUs, summing to 2.6 min.", "Together these used 7.7 vCPU-hours.", "These runs were for 6 cuts of its faces together."]}}